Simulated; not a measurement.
{"material": "amorphous Si₈₀Mg₂₀ oxynitride with 80% N", "family": "silicate glasses and oxynitrides", "design": {"base": "Si", "second": "Mg", "second_percent": 20, "third": null, "third_percent": 0, "fourth": null, "fourth_percent": 0, "nitrogen": 80}, "nominal_atomic_percent": {"Mg": 8.75, "N": 45.0, "O": 11.25, "Si": 35.0}, "method": "One cell of this glass, which learned potentials quenched from the melt and DFT then relaxed. One cell's values scatter about the glass's. Springs kept the hot anions from pairing. So fast a quench leaves more disorder than a real glass has, and the composition may really crystallise or unmix. VASP then calculated the cells in r²SCAN+rVV10 at one k-point, without spin. A cell counts as relaxed if no force is over 0.15 eV/Å. A learned potential proposes how the ions follow a strain or a field, and directions in which it slides are pinned. That can leave one cell's modulus a fifth too high. The moduli are Voigt's averages, an upper bound. Neighbours are counted within 1.32 times the cation's usual distance to its three nearest anions, and their means are over the cations. The mean bond length averages each kind of bond's median. The formation energy is from the elements' crystals and molecules, whose runs had their own cutoff and k-meshes, with no correction. The electrons' responses are plain r²SCAN's. The spectrum is of independent electrons on a finer mesh, with the empty bands raised by HSE06's shift. Tauc's line is fitted where α is 30,000 to 200,000 per cm, and no gap is given where it ends well below the cells' lowest transitions. The index is at 633 nm, from ε∞ in a finite field, with that spectrum's dispersion.", "check_against_measurements": {"summary": "Against measurements on dense films and bulk glasses of oxides and oxynitrides, this method's mean error, and its root-mean-square error in a change, were: density 1% low and 5% (45 cases); Young's modulus 18% low and 21% (29 cases); index 1% high and 3% (34 cases); dielectric constant κ 3% low and 37% (76 cases); Tauc gap 13% low and 23% (31 cases, and 1 with no value). Over amorphous materials of all sorts, they were 1% high and 2% for 50 bond lengths, and 1% high and 13% for 53 coordination numbers. No formation energy or thermal conductivity was compared.", "properties": {"density": {"bar": "met", "least_change_taken_as_resolved": "12%"}, "Young's modulus": {"bar": "missed, with an error in a change of 21% (23% among films), against a bar of 11% and 64% for predicting no change", "least_change_taken_as_resolved": "26%"}, "refractive index": {"bar": "missed, with an error in a change of 4.1% among films, against a bar of 3.5% and 19% for predicting no change", "least_change_taken_as_resolved": "7%"}, "dielectric constant κ": {"bar": "missed, with an error in a change of 37% (45% among films), against a bar of 15% and 90% for predicting no change", "least_change_taken_as_resolved": "45%"}, "Tauc gap": {"bar": "missed, with an error in a change of 23%, against a bar of 9% and 39% for predicting no change", "least_change_taken_as_resolved": "26%"}, "mean bond length": {"bar": "missed, with an error in a change of 2.7% among films, against a bar of 2% and 22% for predicting no change", "least_change_taken_as_resolved": "4%"}, "mean coordination number": {"bar": "missed, with an error in a change of 13% (15% among films), against a bar of 10% and 69% for predicting no change", "least_change_taken_as_resolved": "17%"}}}, "atoms_in_the_cell": {"Mg": 8, "N": 46, "O": 11, "Si": 36}, "density_g_per_cm3": 2.79, "youngs_modulus_gpa": 170.85, "mean_coordination": 4.0, "mean_bond_length_angstrom": 1.793, "formation_energy_ev_per_atom": -1.409, "static_dielectric_constant": 8.61, "refractive_index": 1.904, "tauc_gap_ev": 4.511, "bulk_modulus_gpa": 113.928, "shear_modulus_gpa": 68.337, "electronic_dielectric_constant": 3.527, "hse06_gap_between_levels_at_gamma_ev": 3.745, "failures": [], "structure_from_the_learned_potential": {"cubic_cell_side_angstrom": 10.665, "positions_angstrom": {"Mg": [[3.149, 5.785, 6.94], [7.222, 7.816, 0.931], [5.491, 4.405, 2.535], [8.687, 10.52, 2.494], [3.247, 0.983, 7.702], [4.866, 3.599, 5.248], [1.339, 4.384, 1.418], [6.7, 6.742, 6.016]], "N": [[4.583, 10.229, 0.859], [4.248, 6.249, 9.019], [6.471, 1.144, 5.336], [0.114, 3.675, 9.191], [10.611, 1.795, 3.272], [5.259, 4.011, 9.501], [6.896, 9.736, 1.726], [8.4, 8.323, 8.935], [8.07, 2.148, 2.675], [2.061, 10.508, 10.027], [5.976, 1.857, 0.983], [2.485, 4.537, 10.475], [8.367, 6.572, 2.348], [6.971, 5.999, 7.864], [4.243, 1.978, 4.163], [7.251, 0.095, 9.823], [2.323, 3.497, 2.969], [2.832, 2.776, 8.325], [8.591, 2.371, 10.489], [8.044, 1.763, 7.65], [4.618, 5.58, 1.185], [0.606, 8.678, 9.244], [4.672, 7.849, 2.731], [4.982, 7.819, 5.843], [10.344, 1.203, 6.282], [5.175, 1.664, 7.765], [9.755, 6.375, 8.345], [9.948, 4.154, 6.677], [9.897, 4.484, 1.1], [1.922, 0.653, 4.584], [10.395, 10.498, 1.11], [5.988, 8.266, 9.928], [3.716, 8.827, 8.376], [4.884, 9.939, 3.826], [1.647, 10.202, 7.206], [9.993, 8.932, 6.725], [2.289, 6.387, 2.726], [10.001, 0.313, 8.919], [2.498, 8.477, 4.737], [1.688, 5.622, 5.103], [6.354, 9.837, 7.451], [2.314, 0.92, 1.956], [4.004, 10.42, 6.115], [4.735, 4.462, 7.013], [8.68, 2.673, 4.99], [9.947, 4.742, 3.911]], "O": [[7.231, 4.261, 1.364], [3.365, 7.793, 0.336], [10.589, 7.464, 4.144], [4.257, 5.096, 4.139], [9.104, 9.693, 4.196], [1.528, 5.187, 7.924], [8.489, 7.118, 5.066], [1.116, 3.078, 5.26], [6.43, 3.71, 4.119], [0.583, 2.377, 0.689], [7.976, 6.166, 10.489]], "Si": [[0.581, 1.15, 1.774], [4.913, 0.612, 4.825], [7.211, 2.308, 4.276], [6.21, 0.279, 0.564], [2.398, 10.042, 5.576], [9.238, 6.304, 3.719], [3.702, 6.879, 1.702], [0.325, 4.484, 5.308], [10.584, 10.56, 7.295], [4.835, 9.145, 6.974], [8.465, 1.172, 9.252], [4.404, 7.813, 9.669], [9.206, 2.506, 6.566], [10.547, 4.923, 8.057], [6.537, 0.986, 7.106], [2.728, 4.934, 3.711], [2.12, 9.349, 8.682], [1.599, 7.132, 4.156], [5.297, 9.438, 2.272], [0.259, 10.188, 10.194], [9.474, 8.529, 5.152], [5.522, 5.281, 8.314], [4.096, 4.99, 10.357], [7.406, 2.623, 1.11], [10.039, 3.239, 10.638], [3.049, 0.135, 0.694], [2.801, 1.89, 3.365], [4.511, 3.124, 8.205], [9.965, 8.077, 8.281], [1.864, 3.878, 9.087], [9.399, 3.03, 3.459], [0.582, 1.571, 4.882], [8.112, 6.604, 8.907], [6.963, 9.277, 8.996], [4.301, 8.392, 4.357], [8.476, 5.348, 1.178]]}}, "structure_relaxed_by_dft": {"cubic_cell_side_angstrom": 10.643, "positions_angstrom": {"Mg": [[3.163, 5.783, 6.945], [7.306, 7.822, 0.874], [5.464, 4.431, 2.585], [8.662, 10.546, 2.489], [3.223, 1.003, 7.605], [4.875, 3.572, 5.25], [1.345, 4.315, 1.435], [6.653, 6.671, 5.998]], "N": [[4.59, 10.173, 0.85], [4.235, 6.216, 9.012], [6.494, 1.156, 5.311], [0.088, 3.784, 9.301], [10.596, 1.824, 3.203], [5.258, 3.976, 9.498], [6.905, 9.707, 1.7], [8.394, 8.292, 8.975], [8.021, 2.136, 2.641], [2.07, 10.498, 10.002], [5.908, 1.831, 0.928], [2.499, 4.507, 10.496], [8.353, 6.57, 2.324], [6.965, 5.968, 7.862], [4.258, 1.966, 4.142], [7.222, 0.091, 9.766], [2.333, 3.492, 2.975], [2.812, 2.757, 8.342], [8.528, 2.362, 10.454], [8.023, 1.774, 7.608], [4.611, 5.57, 1.201], [0.614, 8.683, 9.208], [4.634, 7.83, 2.726], [4.936, 7.771, 5.843], [10.309, 1.202, 6.251], [5.15, 1.652, 7.714], [9.753, 6.389, 8.276], [9.935, 4.128, 6.709], [9.775, 4.223, 1.383], [1.904, 0.698, 4.572], [10.383, 10.438, 1.113], [5.987, 8.212, 9.898], [3.717, 8.807, 8.36], [4.937, 9.898, 3.823], [1.647, 10.195, 7.176], [9.954, 8.941, 6.724], [2.261, 6.379, 2.724], [9.982, 0.341, 8.904], [2.487, 8.49, 4.696], [1.668, 5.642, 5.116], [6.351, 9.802, 7.413], [2.336, 0.903, 1.956], [4.002, 10.397, 6.081], [4.733, 4.437, 7.012], [8.738, 2.7, 4.901], [9.916, 4.811, 3.944]], "O": [[7.137, 4.248, 1.366], [3.345, 7.769, 0.331], [10.549, 7.501, 4.145], [4.24, 5.09, 4.159], [9.072, 9.723, 4.19], [1.541, 5.164, 7.93], [8.428, 7.154, 5.048], [1.07, 3.094, 5.222], [6.445, 3.735, 4.136], [0.605, 2.306, 0.638], [8.108, 6.042, 10.452]], "Si": [[0.602, 1.108, 1.768], [4.943, 0.608, 4.799], [7.25, 2.328, 4.251], [6.198, 0.253, 0.54], [2.39, 10.047, 5.54], [9.213, 6.34, 3.721], [3.676, 6.859, 1.697], [0.297, 4.502, 5.319], [10.557, 10.559, 7.278], [4.821, 9.117, 6.952], [8.432, 1.175, 9.206], [4.391, 7.779, 9.652], [9.18, 2.516, 6.505], [10.533, 4.926, 8.063], [6.53, 0.98, 7.072], [2.708, 4.935, 3.72], [2.129, 9.349, 8.656], [1.583, 7.139, 4.149], [5.311, 9.392, 2.262], [0.27, 10.177, 10.169], [9.421, 8.556, 5.153], [5.517, 5.251, 8.313], [4.108, 4.961, 10.36], [7.326, 2.602, 1.097], [9.99, 3.168, 0.031], [3.075, 0.148, 0.679], [2.798, 1.883, 3.37], [4.497, 3.101, 8.202], [9.943, 8.081, 8.269], [1.858, 3.874, 9.111], [9.409, 3.127, 3.271], [0.526, 1.595, 4.831], [8.124, 6.567, 8.883], [6.949, 9.24, 8.962], [4.29, 8.372, 4.35], [8.426, 5.278, 1.237]]}}, "run_times": ["melt and quench on the learned potential PET-MAD-S 1.6 (with VASP's single points, to correct its pressure), 6 runs (98 to 103 atoms): 8,629 to 11,036 s each on 4 vCPUs (AMD EPYC).", "r²SCAN+rVV10 relaxation in VASP, 6 runs (98 to 103 atoms): 197 to 408 s each on 16 vCPUs (AMD EPYC, Intel Xeon).", "r²SCAN response to a field in VASP, 4 runs (98 to 103 atoms): 571 to 985 s each on 16 vCPUs (AMD EPYC).", "r²SCAN+rVV10 force constants in VASP, 4 runs (98 to 103 atoms): 360 to 724 s each on 16 vCPUs (AMD EPYC, Intel Xeon).", "r²SCAN+rVV10 elastic constants in VASP, 6 runs (98 to 103 atoms): 532 to 860 s each on 16 vCPUs (AMD EPYC, Intel Xeon).", "HSE06 levels in VASP, 4 runs (98 to 103 atoms): 72 to 166 s each on 16 vCPUs (AMD EPYC, Intel Xeon).", "r²SCAN optical spectrum in VASP, 4 runs (98 to 103 atoms): 332 to 586 s each on 16 vCPUs (AMD EPYC, Intel Xeon)."]}